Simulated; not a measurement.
{"formula": "Cd2Sn2AsP3", "space_group": "C2", "property": "second-order optical susceptibility", "method": {"name": "r²SCAN perturbation theory to third order, for the electrons at low frequency with the ions held, on the structure from r²SCAN+rVV10", "program": "The DFT code, with our own scripts for the figures over directions", "known_error": "The error of these figures isn't known, since our tests against measurement counted no such run."}, "notes": ["The response has local fields but no excitons, and keeps r²SCAN's own gap, which is about 0.6 eV on its k-mesh, though a mesh can miss the band edges.", "A direction in square brackets is a lattice vector's.", "The values leave out spin–orbit coupling."], "caution": "Some of these results are doubtful; see the notes after them.", "values": {"powder_d_pm_per_V": null, "largest_d_with_pump_and_harmonic_polarised_alike_pm_per_V": null}, "structure": {"cell": {"a": 13.078, "b": 5.941, "c": 5.977, "beta": 116.98}, "sites": [["Cd", "4c", 0.1296, 0, 0.87], ["Sn", "4c", 0.1257, 0.5111, 0.3787], ["As", "2a", 0, 0.2562, 0], ["P", "2b", 0, 0.7509, 0.5], ["P", "4c", 0.2504, 0.2594, 0.7409]], "relaxed_in": "r²SCAN+rVV10", "starting_structure": "a calculated one from the Open Quantum Materials Database"}, "ground_state": {"method": "r²SCAN+rVV10", "program": "dft", "energy_above_hull_meV_per_atom": 2, "magnetic_order": "none"}, "notes_on_the_results": {"notes": ["This run failed a check, so its figures are only in these notes, as calculated, and aren't given as values. In r²SCAN+rVV10 the least direct gap is only 0.60 eV, which is too small for us to rely on a response of third order.", "d = χ⁽²⁾/2 in pm/V, with x along a, y along b and z normal to both: d₁₆ = +136, d₂₃ = −130, d₁₄ = −101, d₂₂ = +16.1, and symmetry gives the rest.", "Kurtz and Perry's root mean square over orientations, as for a powder, is 141 pm/V. With the pump and its harmonic polarised alike, d reaches 200 pm/V, along [1 2 −1].", "The electrons' refractive index at low frequency is 3.343 for light polarised at θ = 25° from z and φ = 180° from x; 3.346 along b; 3.411 at θ = 65° from z and φ = 0° from x (x lies along a, and z is normal to a and b). Miller's ratio, the powder's d over the cube of the mean susceptibility of 10.3, is 0.128 pm/V.", "The k-points, the basis and the real-space grids leave an error of up to about 21% of the largest entry of χ⁽²⁾. That is the program's own bound, whose part from the k-points was 2 to 25 times the true error in our tests.", "The remaining notes are on the crystal's structure and ground state.", "At its size, the gap in r²SCAN+rVV10 is typically 20 to 40% too narrow, by our tests, and can be under half the real one."]}, "run_times": {"this_property": ["r²SCAN DFPT Raman tensors and χ⁽²⁾ with their ground state, 2 runs (8 atoms, 10×10×10 k-mesh for the field's response in a reduced basis): 72 min (5×5×5 k-mesh) and 85 min (4×4×4 k-mesh) on 16 vCPUs (Intel Xeon)."]}}